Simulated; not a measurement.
{"formula": "Y4Au5In", "space_group": "P4/mmm", "property": "optical response and colour of a metal", "method": {"name": "r²SCAN", "program": "dft", "known_error": "In our tests on 21 metals, its reflectance near 633 nm missed the measured one by 4 percentage points in the median, but by 19 to 28 in copper, TiN and AuAl₂, and in an earlier test by 38 in VN."}, "notes": ["The spectrum is that of independent particles, without local fields or spin–orbit coupling. The free electrons' damping isn't calculated, but taken as 0.1 eV. The transitions between bands are smeared by 0.1 eV, and their lifetimes, which would smooth peaks and dips, are left out.", "A reflectance is a flat surface's at normal incidence, and the colour is that of its mirror reflection in daylight. They and ε are means over polarisations. The film is free-standing and has that mean ε, and the sunlight is AM1.5G. The sphere is far smaller than the wavelength, and a value for a range is a mean over photon energy.", "r²SCAN puts the filled d bands of Au too high, so any transitions from them begin too low, in a true metal by some tenths of an eV.", "The lowest plasmon is taken as the first energy at which ε₁ rises through zero with an ε₂ under 2, or under 5 if that zero is sharp. The strongest peak of energy loss can lie far higher. Over 8 eV ε₁ often grazes zero, so the plasmon can be many eV wide, and another zero could have counted. Its energy hasn't been tested against measurement."], "values": {"unscreened_plasma_energy_of_free_electrons_eV": 4.7, "least_unscreened_plasma_energy_over_polarisations_eV": 3.81, "polarisation_of_plasmon_and_onset": "across c", "lowest_plasmon_eV": 12.08, "interband_onset_eV": null, "reflectance_percent": {"450 nm": 44, "550 nm": 56, "633 nm": 59, "650 nm": 60}, "permittivity_at_633_nm": {"ε1": -6.1, "ε2": 12}, "interband_ε2": {"0.5 eV": 76, "0.75 eV": 55, "1 eV": 31, "1.25 eV": 26, "1.5 eV": 17, "2 eV": 12, "3 eV": 7.2, "5 eV": 7.1}, "plasmonic_quality_−ε1/ε2_at_633_nm": 0.5, "colour_CIELAB": {"L*": 79, "a*": -2, "b*": 12, "C*": 12}, "sunlight_absorbed_by_an_opaque_piece_percent": 36, "daylight_through_a_10_nm_film_percent": 36, "width_of_hyperbolic_range_eV": 0.0, "absorption_of_a_small_sphere_in_water_um2_per_um3": {"400 to 700 nm": 27, "700 to 1350 nm": 5.4}, "mean_interband_ε2_from_800_to_2500_nm": 39}, "structure": {"cell": {"a": 3.589, "c": 17.496}, "sites": [["Y", "2g", 0, 0, 0.1026], ["Y", "2g", 0, 0, 0.3083], ["Au", "1c", 0.5, 0.5, 0], ["Au", "2h", 0.5, 0.5, 0.2039], ["Au", "2h", 0.5, 0.5, 0.4008], ["In", "1b", 0, 0, 0.5]], "relaxed_in": "r²SCAN", "starting_structure": "a calculated one from the Alexandria database"}, "ground_state": {"method": "r²SCAN", "program": "dft", "energy_above_hull_meV_per_atom": 110, "magnetic_order": "none"}, "notes_on_the_results": {"notes": ["The free electrons' plasma energy is 4.70 eV (5.1 across c and 3.8 along c). The plasmon is given for light polarised across c, where the crystal conducts best. That polarisation's ε₁ first rises through zero at 3.00 eV, but with an ε₂ of 7.6 that is too damped to count as a plasmon. The lowest zero that is sharp, or has little loss, is the plasmon at 12.08 eV.", "For light polarised across c, the ε₂ of the transitions between bands is already over 1 at 0.3 eV, the lowest energy that is looked at, so no onset is given. A clear window, in which it stays under 1 just above the plasmon, is looked for only where the plasmon lies under 5 eV.", "At 633 nm, depending on the polarisation, it reflects 61% across c and 54% along c, a contrast of 7 points.", "The absorption of a small sphere of it in water has no strong, clear peak between 0.5 and 5 eV, but rises to 60 μm² per μm³ by 5 eV. The sphere's plasmon needs ε₁ near −3.5 and a small ε₂.", "From 5.02 eV to 6.03 eV, ε₁ is negative for one polarisation and positive for another, and that is the widest of several such stretches. But to count as hyperbolic it has to be larger in size than ε₂ in both, and no such range is 0.05 eV wide. Within that stretch it comes nearest at 5.90 eV, where ε is 0.53 + 6.1i across c and −0.50 + 5.6i along c."]}, "run_times": {"this_property": ["r²SCAN single point with independent-particle optics (10 atoms, 288 k-points, 164 bands, k·p interpolation between the k-points): 2.0 min on 4 vCPUs (Intel Xeon)."]}}